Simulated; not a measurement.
{"series": "Core levels of the products of the adsorption of the compounds MCl3 on bare NiSi(010), in the setting Pnma, whose b is the shortest axis", "what_changes": "the central atom M", "about": "These values are gathered from the members' own records, and the series may have further members that aren't given here. A pair of members is compared in the methods that have both. The methods disagree on it if two put it in opposite orders, each by more than any stated margin, and it's otherwise too close to tell if one is within that margin. Signs are counted likewise. A percentage is null where the mean size is within the margin. Agreement between methods doesn't show that they're right.", "quantities": [{"quantity": "shift of the named atom's line from the free molecule's, in eV", "methods_and_checks": ["Plane-wave PAW DFT in VASP 6.6.1, as the difference of total energies with and without a core hole, corrected on a surface for the hole's periodic images. Each functional takes the same structure, which r²SCAN+rVV10 in our DFT code relaxed, mostly from a learned potential's proposal. Each element's binding energies are tied to one measured line, so the functionals' agreement on their size shows little, and it's their changes between members that test them. The runs have a frozen core, and on our test molecules r²SCAN's 2p shifts of Al, Si, P and S were on average 6 to 7% larger than all-electron PySCF's, by up to 0.6 eV, and some metals' were off by as large a share or more. A small shift whose initial- and final-state parts nearly cancel can be off by a larger one. A member with unlike atoms of an element gives the sort that its note names. Unless the quantity names an element, that atom can be of another element from one member to the next, as the one that binds comes first. Outside metals each face has its own zero, its vacuum level, so a change of binding energy between faces includes that of their potentials, and spectra wouldn't show it as it stands. Members can differ in their site and coverage, and their own records have the known errors."], "members": [{"member": "BCl3", "note": "1s of B in BCl2, bonded to 2 Cl, and to 2 Si of the surface; counted from free BCl3's B bonded to 3 Cl; its sort is unchecked against measurements", "r²SCAN": -5.82, "RPBE": -5.62, "PBEsol": -5.43}, {"member": "PCl3", "note": "2p3/2 of P in Cl2P, bonded to 2 Cl, and to 2 Si of the surface; counted from free PCl3's P bonded to 3 Cl; its sort is unchecked against measurements", "r²SCAN": -3.93, "RPBE": -3.99, "PBEsol": -3.84}, {"member": "InCl3", "note": "3d5/2 of In, bonded to Ni of the surface; counted from free InCl3's In bonded to 3 Cl; its sort is unchecked against measurements", "r²SCAN": -4.23, "RPBE": -4.18, "PBEsol": -4.1}], "agreement": {"margin": 0.1, "all methods": {"on_each_member's_sign": {"agree": 3, "disagree": 0}, "on_each_pair's_order": {"agree": 3, "disagree": 0}}, "RPBE against r²SCAN": {"on_each_member's_sign": {"agree": 3, "disagree": 0}, "on_each_pair's_order": {"agree": 3, "disagree": 0}, "mean_difference": 0.0633, "mean_absolute_difference_as_percent_of_the_mean_size": 2.2, "mean_absolute_difference_in_changes_between_members_as_percent_of_their_mean_size": 13.8}, "PBEsol against r²SCAN": {"on_each_member's_sign": {"agree": 3, "disagree": 0}, "on_each_pair's_order": {"agree": 3, "disagree": 0}, "mean_difference": 0.203, "mean_absolute_difference_as_percent_of_the_mean_size": 4.4, "mean_absolute_difference_in_changes_between_members_as_percent_of_their_mean_size": 15.9}}}, {"quantity": "Cl 2p3/2 binding energy from the Fermi level, in eV", "methods_and_checks": ["Plane-wave PAW DFT in VASP 6.6.1, as the difference of total energies with and without a core hole, corrected on a surface for the hole's periodic images. Each functional takes the same structure, which r²SCAN+rVV10 in our DFT code relaxed, mostly from a learned potential's proposal. Each element's binding energies are tied to one measured line, so the functionals' agreement on their size shows little, and it's their changes between members that test them. The runs have a frozen core, and on our test molecules r²SCAN's 2p shifts of Al, Si, P and S were on average 6 to 7% larger than all-electron PySCF's, by up to 0.6 eV, and some metals' were off by as large a share or more. A small shift whose initial- and final-state parts nearly cancel can be off by a larger one. A member with unlike atoms of an element gives the sort that its note names. Unless the quantity names an element, that atom can be of another element from one member to the next, as the one that binds comes first. Outside metals each face has its own zero, its vacuum level, so a change of binding energy between faces includes that of their potentials, and spectra wouldn't show it as it stands. Members can differ in their site and coverage, and their own records have the known errors."], "members": [{"member": "BCl3", "note": "2p3/2 of Cl, bonded to Si of the surface; its sort is unchecked against measurements", "r²SCAN": 198.45, "RPBE": 198.47, "PBEsol": 198.49}, {"member": "PCl3", "note": "2p3/2 of Cl, bonded to Si of the surface; its sort is unchecked against measurements", "r²SCAN": 198.65, "RPBE": 198.65, "PBEsol": 198.66}, {"member": "GaCl3", "note": "2p3/2 of Cl, bonded to Si of the surface; its sort is unchecked against measurements", "r²SCAN": 198.46, "RPBE": 198.48, "PBEsol": 198.49}, {"member": "InCl3", "note": "2p3/2 of Cl, bonded to Si of the surface; its sort is unchecked against measurements", "r²SCAN": 198.87, "RPBE": 198.85, "PBEsol": 198.88}], "agreement": {"margin": 0.1, "all methods": {"on_each_member's_sign": {"agree": 4, "disagree": 0}, "on_each_pair's_order": {"agree": 5, "disagree": 0, "too_close_to_tell": 1}}, "RPBE against r²SCAN": {"on_each_member's_sign": {"agree": 4, "disagree": 0}, "on_each_pair's_order": {"agree": 5, "disagree": 0, "too_close_to_tell": 1}, "mean_difference": 0.005, "mean_absolute_difference_as_percent_of_the_mean_size": 0.0, "mean_absolute_difference_in_changes_between_members_as_percent_of_their_mean_size": 9.7}, "PBEsol against r²SCAN": {"on_each_member's_sign": {"agree": 4, "disagree": 0}, "on_each_pair's_order": {"agree": 5, "disagree": 0, "too_close_to_tell": 1}, "mean_difference": 0.0225, "mean_absolute_difference_as_percent_of_the_mean_size": 0.0, "mean_absolute_difference_in_changes_between_members_as_percent_of_their_mean_size": 7.6}}}, {"quantity": "shift from the substrate's own line, of a surface atom that the species has changed, in eV", "methods_and_checks": ["Plane-wave PAW DFT in VASP 6.6.1, as the difference of total energies with and without a core hole, corrected on a surface for the hole's periodic images. Each functional takes the same structure, which r²SCAN+rVV10 in our DFT code relaxed, mostly from a learned potential's proposal. Each element's binding energies are tied to one measured line, so the functionals' agreement on their size shows little, and it's their changes between members that test them. The runs have a frozen core, and on our test molecules r²SCAN's 2p shifts of Al, Si, P and S were on average 6 to 7% larger than all-electron PySCF's, by up to 0.6 eV, and some metals' were off by as large a share or more. A small shift whose initial- and final-state parts nearly cancel can be off by a larger one. A member with unlike atoms of an element gives the sort that its note names. Unless the quantity names an element, that atom can be of another element from one member to the next, as the one that binds comes first. Outside metals each face has its own zero, its vacuum level, so a change of binding energy between faces includes that of their potentials, and spectra wouldn't show it as it stands. Members can differ in their site and coverage, and their own records have the known errors."], "members": [{"member": "BCl3", "note": "2p3/2 of surface Ni bonded to 4 Si, and to Cl of the species; its sort is unchecked against measurements", "r²SCAN": -0.98, "RPBE": -0.96, "PBEsol": -0.94}, {"member": "PCl3", "note": "2p3/2 of surface Ni bonded to 4 Si, and to Cl of the species; its sort is unchecked against measurements", "r²SCAN": -0.89, "RPBE": -0.88, "PBEsol": -0.86}, {"member": "GaCl3", "note": "2p3/2 of surface Ni bonded to 4 Si, and to Cl of the species; its sort is unchecked against measurements", "r²SCAN": -0.91, "RPBE": -0.89, "PBEsol": -0.88}, {"member": "InCl3", "note": "2p3/2 of surface Ni bonded to 4 Si, and to In of the species; its sort is unchecked against measurements", "r²SCAN": -0.54, "RPBE": -0.53, "PBEsol": -0.52}], "agreement": {"margin": 0.1, "all methods": {"on_each_member's_sign": {"agree": 4, "disagree": 0}, "on_each_pair's_order": {"agree": 3, "disagree": 0, "too_close_to_tell": 3}}, "RPBE against r²SCAN": {"on_each_member's_sign": {"agree": 4, "disagree": 0}, "on_each_pair's_order": {"agree": 3, "disagree": 0, "too_close_to_tell": 3}, "mean_difference": 0.015, "mean_absolute_difference_as_percent_of_the_mean_size": 1.8, "mean_absolute_difference_in_changes_between_members_as_percent_of_their_mean_size": 3.0}, "PBEsol against r²SCAN": {"on_each_member's_sign": {"agree": 4, "disagree": 0}, "on_each_pair's_order": {"agree": 3, "disagree": 0, "too_close_to_tell": 3}, "mean_difference": 0.03, "mean_absolute_difference_as_percent_of_the_mean_size": 3.6, "mean_absolute_difference_in_changes_between_members_as_percent_of_their_mean_size": 4.5}}}]}